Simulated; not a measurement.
{"material": "amorphous Hf₅₇Mg₄₃ oxide", "nominal_atomic_percent": {"Hf": 22.18, "Mg": 16.73, "O": 61.09}, "how_its_cells_were_made": "The learned potential PET-MAD-S 1.6 cooled 6 melts of about 99 atoms (starting temperature 4100 to 4400 K) at 90 to 97 K/ps, with its pressure corrected to DFT's, to 45% of their starting temperature, and then to 300 K in a few ps. VASP, in r²SCAN+rVV10 without spin, then relaxed each glass's atoms and volume at 0 K. Springs kept the hot anions from pairing. So fast a quench leaves more disorder than a real glass has, and the composition may really crystallise or unmix.", "cell": "Number 1 of 6. One cell's values scatter about the glass's.", "atoms_in_the_cell": {"Hf": 22, "Mg": 17, "O": 61}, "structure": {"method": "A learned potential's quench, last relaxed in r²SCAN+rVV10 by our DFT code.", "cubic_cell_side_angstrom": 10.649, "positions_angstrom": {"Hf": [[8.18, 1.56, 10.45], [7.54, 6.87, 5.62], [9.57, 4.76, 9.03], [5.77, 5.52, 8.05], [7.47, 2.91, 6.68], [2.19, 10.32, 7.68], [1.49, 4.5, 1.31], [6.51, 9.5, 0.59], [9.01, 9.63, 2.77], [7.14, 4.1, 3.18], [4.58, 2.58, 0.41], [4.73, 6.71, 3.86], [3.37, 2.73, 7.32], [6.28, 5.82, 0.41], [6.64, 9.78, 4.69], [0.99, 7.32, 10.02], [5.48, 0.57, 8.14], [1.56, 1.26, 1.91], [2.1, 3.92, 4.39], [8.29, 7.81, 8.98], [2.66, 6.06, 6.71], [9.38, 1.98, 4.03]], "Mg": [[5.13, 1.67, 5.22], [3.13, 10.13, 10.59], [2.05, 0.96, 5.03], [10.53, 7.89, 6.92], [1.96, 8.82, 4.36], [5.07, 8.22, 8.37], [3.99, 10.12, 2.65], [6.57, 1.35, 2.55], [3.45, 7.59, 1.28], [9.3, 3.89, 1.41], [0.69, 2.1, 9.7], [8.68, 0.3, 7.54], [0.16, 2.97, 6.89], [9.14, 6.89, 1.25], [3.36, 5.29, 9.69], [10.5, 9.99, 10.13], [10.57, 6.5, 4.18]], "O": [[4.97, 6.3, 1.9], [3.87, 0.6, 6.72], [0.65, 2.41, 4.78], [0.6, 3.81, 8.87], [8.05, 0.45, 3.87], [3.37, 2.52, 5.22], [6.56, 0.15, 6.42], [7.57, 5.74, 9.29], [2.39, 3.03, 2.61], [1.01, 9.01, 8.61], [9.15, 3.97, 3.62], [0.32, 2.8, 1.07], [9.42, 6.51, 5.73], [5.51, 4.23, 10.05], [10.39, 0.56, 2.85], [9.81, 8.18, 10.5], [7.85, 5.31, 1.63], [6.93, 2.7, 4.68], [1.09, 5.24, 3.18], [8.18, 2.34, 2.0], [6.85, 4.88, 6.54], [1.4, 7.24, 5.58], [3.57, 1.0, 1.27], [3.9, 4.57, 7.9], [1.59, 1.61, 7.72], [3.53, 5.4, 4.75], [5.64, 3.21, 2.11], [6.95, 9.29, 2.54], [7.34, 7.66, 0.3], [3.45, 8.14, 3.27], [4.97, 6.72, 9.67], [5.29, 0.4, 3.76], [9.07, 9.07, 7.68], [6.54, 9.54, 9.12], [1.97, 8.63, 0.46], [4.44, 6.88, 7.02], [6.86, 7.35, 7.5], [4.61, 9.2, 0.96], [10.43, 5.51, 0.46], [2.25, 10.62, 3.37], [2.08, 6.47, 8.54], [7.3, 1.61, 8.5], [6.63, 5.81, 4.1], [8.3, 8.66, 4.74], [9.08, 3.89, 7.34], [2.9, 3.62, 0.09], [9.71, 0.93, 9.26], [9.97, 7.85, 2.78], [2.37, 6.13, 0.52], [5.71, 8.06, 4.98], [1.77, 4.19, 6.43], [9.98, 6.68, 8.49], [5.44, 2.55, 7.0], [1.37, 0.54, 0.02], [1.51, 9.94, 5.91], [4.18, 1.82, 9.14], [3.89, 9.74, 8.75], [9.1, 1.68, 6.1], [8.66, 3.44, 10.26], [6.23, 0.99, 0.44], [8.6, 10.35, 0.81]]}}, "density": {"method": "The volume that VASP's r²SCAN+rVV10 gave after the learned potential's quench.", "known_error": "It was 4% from the measured density (root mean square) in 45 oxide glasses and dense films.", "g_per_cm3": 7.31}, "thermal_conductivity": {"method": "Calculated by the harmonic theory of Allen and Feldman, in r²SCAN+rVV10 without spin, by our plane-wave PAW DFT code. That relaxed the cell's atoms again at its volume, to 0.003 eV/Å, and found its force constants by perturbation theory, at 500 eV and Γ. They were interpolated to 4×4×4 wavevectors, with the long-ranged forces of the Born charges. A mode's diffusivity sums its couplings to the others by the heat flux, and we gave that sum's delta function a Gaussian's standard deviation of 1.2 meV, which is four spacings of the lower half of the modes. The modes have Bose–Einstein statistics, and the structure is frozen at every temperature. Anharmonicity, the long free paths of sound waves, any electrons' heat and a film's interfaces are left out.", "known_error": "It usually reads low, and it failed its check on films. For about 55 bulk oxide glasses at room temperature, it gave a median 0.8 of the measured value, and 0.65 to 1.1 for eight in ten. About a quarter of those were measured as diffusivities, which we multiplied by our own heat capacities. For 19 oxide and nitride films the median was 0.8 too, but that range was 0.5 to 1.6, and it predicted the changes between one laboratory's films no better than assuming none. In–Zn and In–Ga–Zn oxides read 0.45 to 0.75, and no oxide of Hf or Zr could be checked. Other temperatures are nearly unchecked, and the cold values can be much lower still, as Si₃N₄'s was at 100 K.", "at_300_k_w_per_m_k": 0.871, "along_x_y_and_z_at_300_k_w_per_m_k": [0.882, 0.86, 0.87], "by_temperature_w_per_m_k": {"100 K": 0.394, "150 K": 0.572, "200 K": 0.707, "250 K": 0.803, "300 K": 0.871, "400 K": 0.954, "500 K": 0.999, "600 K": 1.03}}, "dielectric_response": {"method": "Perturbation theory in r²SCAN+rVV10 by our DFT code, on a shifted 2×2×2 mesh, with the ions' part from the harmonic modes at Γ. One soft mode can dominate that part in a cell.", "known_error": "These weren't themselves checked against measurements. In 356 oxide cells both constants were a median 2% above those of a method in VASP, whose static constant erred by about 25% against measured oxides. That one was 1.6 to 1.8 times too high for five of nine films with much La or Zr, and only 0.4 to 0.6 of the four highest measured constants, those of Nb₂O₅, SrTa₂O₆, LaLuO₃ and a bismuth borate.", "electronic_dielectric_constant": 3.81, "static_dielectric_constant": 16.0, "mean_born_charges_e": {"Hf": 4.73, "Mg": 2.11, "O": -2.29}}, "run_times": ["r²SCAN+rVV10 relaxation, perturbation theory with a field and Allen–Feldman sums in our DFT code (100 atoms): 930 s on 16 vCPUs (AMD EPYC)."]}